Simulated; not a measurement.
{"material": "HfH₂ on Ge(110)", "family": "metallic compounds on silicon and germanium", "design": {"semiconductor": "Ge", "face": "(110)", "contact": "HfH2"}, "name": "HfH₂ on Ge(110)", "semiconductor": "Ge", "semiconductor_face": "(110)", "contact": "HfH2", "contact_structure": "relaxed from COD 2310961", "contact_space_group": "I4/mmm", "spin": "none, so any magnetic order is left out", "terminating_element": null, "segregated_element": null, "method": "Periodic cells of alternating semiconductor and contact, each with two interfaces and its own orientation of the contact, which takes the strain. The learned potential PET-MAD chose each cell's endings and arrangement. Our DFT code then relaxed all but the semiconductor's middle in r²SCAN (PAW, 480 eV). A barrier joins r²SCAN's Fermi level to the bulk's HSE06 band edges through the electrostatic potential in that middle, with spin–orbit coupling in the valence edge. It and the interface energy are means of the cell's two interfaces. The interface energy is against the bulk semiconductor and the strained contact, whose strain energy is the learned potential's, at the chemical potentials given, which are in the middle of any range that is left free, and against the pure element for any added atoms. That with no reservoir has each cell at the potentials that favour it least, of those that the two crystals allow. A relaxation has settled once its forces are under 0.12 eV/Å and the next step promises under 0.03 eV, or once they are under 0.35 eV/Å and two steps have gained under 0.03 eV.", "check_against_measurements": {"summary": "This method failed its comparison with measurements on such contacts. Against published barriers of 12 compound contacts on Si and Ge, half of them sputtered nitrides and most with one reading, it was 0.30 eV off (root mean square). The difference between two contacts was 0.36 eV off, which is worse than the 0.26 eV of predicting none, and had the right sign in only 7 of 18 pairs that differ by 0.2 eV or more. Three of the nitrides, including the worst miss, had an amorphous layer at the interface, which the calculation lacks, but it fails without them too. SiGe and interface energies are unchecked. So these values are this method's, and aren't known to be a real contact's.", "properties": {}}, "known_limit": "In the comparison with measurements, six of the seven contacts on Ge whose electron barriers were calculated under 0.35 eV measure 0.49 to 0.60 eV. So a low calculated electron barrier on Ge, or a high one for holes, is probably not a real contact's.", "notes": ["every interface is clean and at 0 K; the search lets the outer 3 to 4 Å of each crystal mix, which for a reactive metal can take up most or all of the contact, as that may be only 11 Å thick", "the search is short and can miss the lowest arrangement, and the barriers have no image lowering or band bending", "the k-mesh is shifted to leave out the zone's centre, so states at a band's very edge aren't sampled; a negative barrier means that the Fermi level lies in the band, and its size is rough", "VASP supplied the band edges' small steps from the k-mesh to the true extrema, and the spin–orbit shift"], "caution": "Some of these results are doubtful; see the notes after them.", "electron_barrier_eV": 0.48, "hole_barrier_eV": 0.18, "hse06_band_gap_eV": 0.65, "interface_energy_J_per_m2": 1.02, "interface_energy_with_no_reservoir_J_per_m2": 1.47, "values_are": "means over the cells", "cells_without_a_result": 0, "barrier_standard_error_eV": 0.08, "barrier_standard_error_is": "from the difference between a cell's two interfaces", "chemical_potentials_against_the_elements_eV": {"Ge": 0.0, "Hf": -0.8, "H": -0.4}, "cells": [{"contact_face": "(001)", "contact_strains_percent": [0.3, -5.4], "area_angstrom2": 68.3, "formula": "H60Ge78Hf38", "electron_barrier_eV": 0.32, "hole_barrier_eV": 0.33, "interface_energy_J_per_m2": 0.99, "k_mesh": [4, 4, 1], "largest_force_eV_per_angstrom": 0.155, "relaxation_settled": false, "thickest_mixed_layer_angstrom": 1.4, "contact_atoms": 98, "contact_atoms_over_3.6_angstrom_from_the_semiconductors": 58, "structure_from_the_learned_potential": {"lattice_angstrom": [[4.013, 5.676, 0.0], [-8.027, 5.676, 0.0], [2.944, -4.219, 39.468]], "species": ["Hf", "Hf", "Hf", "Hf", "Hf", "Hf", "H", "H", "H", "H", "H", "H", "H", "H", "H", "H", "H", "H", "Hf", "Hf", "Hf", "Hf", "Hf", "Hf", "Ge", "Ge", "Ge", "Ge", "Ge", "Ge", "Hf", "Ge", "Ge", "Ge", "Ge", "Ge", "Ge", "Ge", "Ge", "Ge", "Ge", "Ge", "Ge", "Ge", "Ge", "Ge", "Ge", "Ge", "Ge", "Ge", "Ge", "Ge", "Ge", "Ge", "Ge", "Ge", "Ge", "Ge", "Ge", "Ge", "Ge", "Ge", "Ge", "Ge", "Ge", "Ge", "Ge", "Ge", "Ge", "Ge", "Ge", "Ge", "Ge", "Ge", "Ge", "Ge", "Ge", "Ge", "Ge", "Ge", "Ge", "Ge", "Ge", "Ge", "Ge", "Ge", "Ge", "Ge", "Ge", "Ge", "Ge", "Ge", "Ge", "Ge", "Ge", "Ge", "Ge", "Hf", "Ge", "Ge", "Ge", "Ge", "Ge", "Ge", "Hf", "Hf", "Hf", "Hf", "Hf", "Hf", "H", "H", "H", "H", "H", "H", "H", "H", "H", "H", "H", "H", "Hf", "Hf", "Hf", "Hf", "Hf", "Hf", "H", "H", "H", "H", "H", "H", "H", "H", "H", "H", "H", "H", "Hf", "Hf", "Hf", "Hf", "Hf", "Hf", "H", "H", "H", "H", "H", "H", "H", "H", "H", "H", "H", "H", "Hf", "Hf", "Hf", "Hf", "Hf", "Hf", "H", "H", "H", "H", "H", "H", "H", "H", "H", "H", "H", "H"], "cartesian_positions_angstrom": [[-5.35, 8.707, -16.328], [0.029, 4.949, -16.328], [-4.64, 4.005, -16.314], [-2.64, 6.841, -16.306], [-1.966, 2.125, -16.317], [-7.354, 5.885, -16.296], [-4.389, 10.116, -15.197], [-1.608, 8.274, -15.188], [1.032, 6.382, -15.193], [-3.622, 5.413, -15.17], [-6.338, 7.316, -15.169], [-0.94, 3.516, -15.147], [-5.986, 4.923, -15.112], [-4.035, 7.763, -15.111], [-1.262, 5.917, -15.098], [1.337, 3.957, -15.096], [-3.266, 3.093, -15.088], [-0.678, 1.179, -15.078], [-3.015, 9.19, -13.988], [2.292, 5.389, -13.959], [-5.002, 6.34, -13.947], [-0.252, 7.338, -13.932], [-2.252, 4.507, -13.92], [0.382, 2.566, -13.873], [-7.412, 5.846, -12.666], [-2.625, 6.896, -12.622], [-1.96, 2.127, -12.453], [0.057, 4.925, -12.436], [-4.446, 4.04, -12.447], [-5.322, 8.63, -12.248], [-2.637, 9.33, -11.073], [-2.065, 1.468, -10.08], [0.013, 5.593, -10.072], [0.103, 0.286, -10.065], [-2.178, 6.748, -10.063], [-5.85, 7.358, -10.044], [-4.294, 5.396, -10.03], [-2.07, 8.436, -8.087], [-3.955, 10.025, -8.083], [-2.01, 2.835, -8.04], [0.013, 4.24, -8.03], [-5.945, 8.614, -7.966], [-4.074, 4.152, -7.955], [-2.007, 7.095, -6.02], [-6.02, 7.095, -6.02], [2.007, 7.095, -6.02], [-4.013, 5.676, -6.02], [-8.027, 5.676, -6.02], [0.0, 5.676, -6.02], [-4.013, 4.257, -4.013], [-4.013, 9.932, -4.013], [0.0, 4.257, -4.013], [-2.007, 8.514, -4.013], [-6.02, 8.514, -4.013], [-2.007, 2.838, -4.013], [-2.007, 7.095, -2.007], [-6.02, 7.095, -2.007], [2.007, 7.095, -2.007], [-4.013, 5.676, -2.007], [-8.027, 5.676, -2.007], [0.0, 5.676, -2.007], [-4.013, 4.257, 0.0], [-4.013, 9.932, 0.0], [0.0, 4.257, 0.0], [-2.007, 8.514, 0.0], [-6.02, 8.514, 0.0], [-2.007, 2.838, 0.0], [-2.007, 7.095, 2.007], [-6.02, 7.095, 2.007], [2.007, 7.095, 2.007], [-4.013, 5.676, 2.007], [-8.027, 5.676, 2.007], [0.0, 5.676, 2.007], [-4.013, 4.257, 4.013], [-4.013, 9.932, 4.013], [0.0, 4.257, 4.013], [-2.007, 8.514, 4.013], [-6.02, 8.514, 4.013], [-2.007, 2.838, 4.013], [-2.007, 7.095, 6.02], [-6.02, 7.095, 6.02], [2.007, 7.095, 6.02], [-4.013, 5.676, 6.02], [-8.027, 5.676, 6.02], [0.0, 5.676, 6.02], [2.07, 2.946, 7.952], [-4.089, 4.156, 7.964], [-2.022, 2.853, 8.03], [0.003, 4.257, 8.039], [-3.946, 10.009, 8.085], [-2.061, 8.42, 8.081], [-5.748, 7.372, 10.021], [-4.193, 5.414, 10.038], [0.161, 0.348, 10.057], [-2.031, 1.497, 10.072], [-2.117, 6.801, 10.061], [0.05, 5.615, 10.087], [-3.386, 9.11, 11.07], [-4.735, 4.154, 12.24], [-5.592, 8.724, 12.447], [-2.061, 2.161, 12.436], [-0.05, 4.963, 12.461], [-7.401, 5.869, 12.614], [-2.629, 6.918, 12.667], [-2.401, 4.521, 13.866], [0.24, 2.584, 13.915], [2.258, 5.429, 13.928], [-0.293, 7.38, 13.952], [-5.04, 6.427, 13.953], [-3.017, 9.251, 13.981], [-1.343, 5.92, 15.074], [1.25, 4.009, 15.085], [-3.359, 3.139, 15.094], [-0.753, 1.184, 15.096], [-6.014, 5.008, 15.111], [-4.06, 7.849, 15.115], [-1.078, 3.575, 15.143], [-3.706, 5.45, 15.171], [-6.421, 7.355, 15.171], [0.966, 6.386, 15.187], [-4.42, 10.17, 15.186], [-1.645, 8.324, 15.195], [-2.694, 6.882, 16.293], [-0.058, 4.969, 16.311], [-7.41, 5.929, 16.304], [-5.41, 8.768, 16.312], [-2.054, 2.146, 16.322], [-4.703, 4.06, 16.324], [0.957, 6.393, 17.41], [-4.395, 10.184, 17.408], [-1.702, 8.304, 17.405], [-1.053, 3.561, 17.416], [-6.406, 7.344, 17.41], [-3.702, 5.481, 17.412], [1.284, 4.034, 17.491], [-4.045, 7.827, 17.472], [-1.378, 5.934, 17.484], [-0.719, 1.191, 17.486], [-6.059, 4.996, 17.482], [-3.383, 3.096, 17.497], [2.292, 5.45, 18.59], [-3.05, 9.246, 18.579], [-0.378, 7.346, 18.588], [0.283, 2.612, 18.591], [-5.056, 6.415, 18.585], [-2.384, 4.518, 18.595], [-0.714, 1.195, 19.701], [-6.057, 4.991, 19.694], [-3.385, 3.087, 19.7], [1.29, 4.035, 19.703], [-4.049, 7.831, 19.696], [-1.378, 5.93, 19.704], [-4.383, 10.194, 19.764], [-1.715, 8.296, 19.762], [0.956, 6.395, 19.771], [-6.393, 7.357, 19.766], [-3.722, 5.463, 19.766], [-1.05, 3.561, 19.773], [-7.394, 5.94, 20.874], [-4.727, 4.032, 20.869], [-2.055, 2.136, 20.88], [-5.39, 8.778, 20.875], [-2.72, 6.879, 20.876], [-0.048, 4.98, 20.886], [-6.387, 7.361, 21.98], [-3.723, 5.452, 21.969], [-1.047, 3.553, 21.985], [-4.377, 10.194, 21.975], [-1.713, 8.29, 21.982], [0.954, 6.398, 21.994], [-6.052, 4.992, 22.05], [-3.404, 3.07, 22.055], [-0.699, 1.21, 22.058], [-4.049, 7.836, 22.055], [-1.391, 5.923, 22.062], [1.304, 4.045, 22.06]]}, "structure_relaxed_in_r2scan": {"lattice_angstrom": [[4.013, 5.676, 0.0], [-8.027, 5.676, 0.0], [3.453, -4.504, 39.478]], "species": ["Hf", "Hf", "Hf", "Hf", "Hf", "Hf", "H", "H", "H", "H", "H", "H", "H", "H", "H", "H", "H", "H", "Hf", "Hf", "Hf", "Hf", "Hf", "Hf", "Ge", "Ge", "Ge", "Ge", "Ge", "Ge", "Hf", "Ge", "Ge", "Ge", "Ge", "Ge", "Ge", "Ge", "Ge", "Ge", "Ge", "Ge", "Ge", "Ge", "Ge", "Ge", "Ge", "Ge", "Ge", "Ge", "Ge", "Ge", "Ge", "Ge", "Ge", "Ge", "Ge", "Ge", "Ge", "Ge", "Ge", "Ge", "Ge", "Ge", "Ge", "Ge", "Ge", "Ge", "Ge", "Ge", "Ge", "Ge", "Ge", "Ge", "Ge", "Ge", "Ge", "Ge", "Ge", "Ge", "Ge", "Ge", "Ge", "Ge", "Ge", "Ge", "Ge", "Ge", "Ge", "Ge", "Ge", "Ge", "Ge", "Ge", "Ge", "Ge", "Ge", "Hf", "Ge", "Ge", "Ge", "Ge", "Ge", "Ge", "Hf", "Hf", "Hf", "Hf", "Hf", "Hf", "H", "H", "H", "H", "H", "H", "H", "H", "H", "H", "H", "H", "Hf", "Hf", "Hf", "Hf", "Hf", "Hf", "H", "H", "H", "H", "H", "H", "H", "H", "H", "H", "H", "H", "Hf", "Hf", "Hf", "Hf", "Hf", "Hf", "H", "H", "H", "H", "H", "H", "H", "H", "H", "H", "H", "H", "Hf", "Hf", "Hf", "Hf", "Hf", "Hf", "H", "H", "H", "H", "H", "H", "H", "H", "H", "H", "H", "H"], "cartesian_positions_angstrom": [[-5.71, 8.836, -16.324], [-0.257, 5.22, -16.359], [-4.974, 4.118, -16.249], [-2.987, 6.97, -16.265], [-2.214, 2.398, -16.314], [-7.668, 6.049, -16.304], [-4.798, 10.361, -15.326], [-2.039, 8.442, -15.129], [0.639, 6.751, -15.207], [-3.888, 5.484, -15.148], [-6.55, 7.365, -15.135], [-1.098, 3.728, -15.159], [-6.42, 4.939, -15.12], [-4.482, 7.674, -15.134], [-1.517, 6.192, -15.108], [1.054, 4.222, -15.176], [-3.537, 3.293, -15.07], [-0.868, 1.465, -15.113], [-3.708, 9.239, -14.124], [1.963, 5.731, -14.15], [-5.275, 6.055, -13.816], [-0.61, 7.73, -13.833], [-2.361, 4.73, -13.941], [0.383, 2.778, -13.845], [-7.79, 5.884, -12.77], [-2.972, 7.042, -12.648], [-2.075, 2.344, -12.459], [-0.052, 5.136, -12.494], [-4.146, 4.112, -11.996], [-5.267, 8.317, -12.036], [-2.624, 9.508, -11.354], [-2.071, 1.558, -10.089], [-0.028, 5.738, -10.106], [-0.023, 0.196, -10.112], [-2.118, 7.024, -10.079], [-5.888, 7.081, -9.971], [-4.018, 5.449, -9.862], [-2.066, 8.491, -8.04], [-4.011, 10.008, -8.077], [-1.973, 2.849, -8.009], [0.016, 4.29, -8.081], [-5.983, 8.553, -8.01], [-4.027, 4.134, -7.886], [-2.007, 7.095, -6.02], [-6.02, 7.095, -6.02], [2.007, 7.095, -6.02], [-4.013, 5.676, -6.02], [-8.027, 5.676, -6.02], [0.0, 5.676, -6.02], [-4.013, 4.257, -4.013], [-4.013, 9.932, -4.013], [0.0, 4.257, -4.013], [-2.007, 8.514, -4.013], [-6.02, 8.514, -4.013], [-2.007, 2.838, -4.013], [-2.007, 7.095, -2.007], [-6.02, 7.095, -2.007], [2.007, 7.095, -2.007], [-4.013, 5.676, -2.007], [-8.027, 5.676, -2.007], [0.0, 5.676, -2.007], [-4.013, 4.257, 0.0], [-4.013, 9.932, 0.0], [0.0, 4.257, 0.0], [-2.007, 8.514, 0.0], [-6.02, 8.514, 0.0], [-2.007, 2.838, 0.0], [-2.007, 7.095, 2.007], [-6.02, 7.095, 2.007], [2.007, 7.095, 2.007], [-4.013, 5.676, 2.007], [-8.027, 5.676, 2.007], [0.0, 5.676, 2.007], [-4.013, 4.257, 4.013], [-4.013, 9.932, 4.013], [0.0, 4.257, 4.013], [-2.007, 8.514, 4.013], [-6.02, 8.514, 4.013], [-2.007, 2.838, 4.013], [-2.007, 7.095, 6.02], [-6.02, 7.095, 6.02], [2.007, 7.095, 6.02], [-4.013, 5.676, 6.02], [-8.027, 5.676, 6.02], [0.0, 5.676, 6.02], [2.024, 2.957, 7.896], [-4.046, 4.226, 8.017], [-2.02, 2.813, 8.073], [-0.028, 4.25, 8.014], [-3.951, 9.958, 8.045], [-2.004, 8.444, 8.074], [-5.986, 7.334, 9.889], [-4.132, 5.676, 10.003], [0.127, 0.097, 10.086], [-1.97, 1.374, 10.095], [-1.979, 6.914, 10.111], [0.071, 5.555, 10.091], [-3.412, 8.948, 11.329], [-4.725, 4.386, 12.061], [-5.877, 8.674, 12.036], [-1.952, 2.015, 12.468], [0.068, 4.78, 12.461], [-7.109, 5.752, 12.653], [-2.293, 6.92, 12.77], [-2.364, 4.377, 13.855], [0.339, 2.392, 13.95], [2.565, 5.096, 13.854], [0.014, 7.131, 14.09], [-4.789, 6.714, 13.837], [-2.368, 9.252, 14.124], [-1.142, 5.707, 15.096], [1.492, 3.84, 15.072], [-3.088, 2.939, 15.163], [-0.537, 0.937, 15.107], [-5.596, 5.133, 15.141], [-3.651, 7.87, 15.115], [-0.928, 3.418, 15.15], [-3.495, 5.467, 15.126], [-6.173, 7.324, 15.151], [1.306, 6.092, 15.188], [-4.026, 10.048, 15.133], [-1.24, 8.153, 15.309], [-2.375, 6.792, 16.299], [0.176, 4.757, 16.308], [-7.091, 5.848, 16.278], [-5.094, 8.693, 16.251], [-1.796, 1.932, 16.35], [-4.343, 4.002, 16.326], [1.201, 6.189, 17.432], [-4.086, 10.105, 17.402], [-1.386, 8.21, 17.431], [-0.841, 3.396, 17.429], [-6.114, 7.278, 17.399], [-3.413, 5.428, 17.438], [1.541, 3.869, 17.471], [-3.729, 7.785, 17.451], [-1.12, 5.768, 17.484], [-0.451, 1.0, 17.492], [-5.721, 4.962, 17.471], [-3.108, 2.931, 17.502], [2.556, 5.273, 18.608], [-2.717, 9.203, 18.564], [-0.11, 7.188, 18.608], [0.52, 2.465, 18.589], [-4.757, 6.395, 18.588], [-2.148, 4.379, 18.617], [-0.477, 1.052, 19.712], [-5.766, 4.957, 19.696], [-3.146, 2.943, 19.71], [1.485, 3.903, 19.71], [-3.775, 7.814, 19.696], [-1.161, 5.802, 19.72], [-4.089, 10.097, 19.764], [-1.432, 8.216, 19.755], [1.178, 6.196, 19.779], [-6.139, 7.272, 19.766], [-3.455, 5.398, 19.764], [-0.846, 3.373, 19.777], [-7.135, 5.857, 20.887], [-4.454, 3.962, 20.85], [-1.851, 1.939, 20.889], [-5.164, 8.728, 20.87], [-2.482, 6.83, 20.871], [0.117, 4.804, 20.906], [-6.173, 7.326, 21.984], [-3.495, 5.404, 21.971], [-0.884, 3.368, 22.006], [-4.146, 10.127, 22.004], [-1.463, 8.25, 21.99], [1.139, 6.213, 22.025], [-5.766, 4.928, 22.042], [-3.189, 2.917, 22.034], [-0.506, 1.038, 22.077], [-3.804, 7.816, 22.04], [-1.201, 5.804, 22.041], [1.475, 3.887, 22.076]]}}, {"contact_face": "(101)", "contact_strains_percent": [1.2, -6.0], "area_angstrom2": 91.1, "formula": "H100Ge104Hf50", "electron_barrier_eV": 0.58, "hole_barrier_eV": 0.08, "interface_energy_J_per_m2": 0.94, "k_mesh": [6, 2, 1], "largest_force_eV_per_angstrom": 0.047, "relaxation_settled": true, "thickest_mixed_layer_angstrom": 0.0, "contact_atoms": 150, "contact_atoms_over_3.6_angstrom_from_the_semiconductors": 100, "structure_from_the_learned_potential": {"lattice_angstrom": [[0.0, 5.676, 0.0], [-16.053, 0.0, 0.0], [1.869, -0.646, 40.529]], "species": ["H", "H", "H", "H", "H", "H", "H", "H", "H", "H", "H", "H", "H", "H", "H", "H", "H", "H", "H", "H", "Hf", "Hf", "Hf", "Hf", "Hf", "Hf", "Hf", "Hf", "Hf", "Hf", "H", "H", "H", "H", "H", "H", "H", "H", "H", "H", "Ge", "Ge", "Ge", "Ge", "Ge", "Ge", "Ge", "Ge", "Ge", "Ge", "Ge", "Ge", "Ge", "Ge", "Ge", "Ge", "Ge", "Ge", "Ge", "Ge", "Ge", "Ge", "Ge", "Ge", "Ge", "Ge", "Ge", "Ge", "Ge", "Ge", "Ge", "Ge", "Ge", "Ge", "Ge", "Ge", "Ge", "Ge", "Ge", "Ge", "Ge", "Ge", "Ge", "Ge", "Ge", "Ge", "Ge", "Ge", "Ge", "Ge", "Ge", "Ge", "Ge", "Ge", "Ge", "Ge", "Ge", "Ge", "Ge", "Ge", "Ge", "Ge", "Ge", "Ge", "Ge", "Ge", "Ge", "Ge", "Ge", "Ge", "Ge", "Ge", "Ge", "Ge", "Ge", "Ge", "Ge", "Ge", "Ge", "Ge", "Ge", "Ge", "Ge", "Ge", "Ge", "Ge", "Ge", "Ge", "Ge", "Ge", "Ge", "Ge", "Ge", "Ge", "Ge", "Ge", "Ge", "Ge", "Ge", "Ge", "Ge", "Ge", "Ge", "Ge", "H", "H", "H", "H", "H", "H", "H", "H", "H", "H", "Hf", "Hf", "Hf", "Hf", "Hf", "Hf", "Hf", "Hf", "Hf", "Hf", "H", "H", "H", "H", "H", "H", "H", "H", "H", "H", "H", "H", "H", "H", "H", "H", "H", "H", "H", "H", "Hf", "Hf", "Hf", "Hf", "Hf", "Hf", "Hf", "Hf", "Hf", "Hf", "H", "H", "H", "H", "H", "H", "H", "H", "H", "H", "H", "H", "H", "H", "H", "H", "H", "H", "H", "H", "Hf", "Hf", "Hf", "Hf", "Hf", "Hf", "Hf", "Hf", "Hf", "Hf", "H", "H", "H", "H", "H", "H", "H", "H", "H", "H", "H", "H", "H", "H", "H", "H", "H", "H", "H", "H", "Hf", "Hf", "Hf", "Hf", "Hf", "Hf", "Hf", "Hf", "Hf", "Hf"], "cartesian_positions_angstrom": [[-7.487, 4.746, -16.795], [-4.248, 4.744, -16.806], [-9.096, 1.908, -16.759], [-2.631, 1.9, -16.772], [-1.018, 4.702, -16.745], [-5.868, 1.927, -16.776], [-10.696, 4.73, -16.693], [-15.466, 1.864, -16.669], [-13.877, 4.703, -16.625], [-12.292, 1.885, -16.597], [-5.888, 5.678, -15.587], [-0.986, 2.735, -15.452], [-9.125, 5.63, -15.453], [-15.437, 5.528, -15.405], [-2.633, 5.635, -15.448], [-7.494, 2.81, -15.437], [-10.786, 2.784, -15.385], [-13.854, 2.707, -15.35], [-4.266, 2.823, -15.431], [-12.324, 5.658, -15.334], [-9.164, 1.823, -14.693], [-1.041, 4.621, -14.668], [-2.607, 1.83, -14.686], [-10.733, 4.658, -14.623], [-4.302, 4.787, -14.671], [-7.47, 4.753, -14.672], [-15.439, 1.675, -14.583], [-5.884, 1.808, -14.638], [-13.846, 4.572, -14.513], [-12.302, 1.821, -14.436], [-15.503, 3.574, -14.369], [-9.07, 3.717, -14.322], [-2.714, 3.745, -14.27], [-5.877, 3.706, -14.239], [-1.068, 0.782, -13.942], [-7.591, 0.951, -13.947], [-10.671, 0.785, -13.875], [-13.868, 0.704, -13.814], [-4.177, 0.978, -13.896], [-5.887, 5.641, -13.663], [-12.083, 4.279, -12.212], [-14.081, 2.737, -12.173], [-10.04, 2.747, -12.154], [-1.975, 2.788, -12.128], [-15.976, 4.391, -12.102], [-6.007, 2.777, -12.041], [-8.064, 4.288, -12.034], [-3.988, 4.262, -12.002], [-12.056, 5.631, -10.093], [-10.079, 1.4, -10.078], [-14.02, 1.422, -10.059], [-1.96, 1.435, -10.064], [-16.025, 5.691, -10.027], [-3.99, 0.02, -10.041], [-8.049, 5.674, -10.032], [-6.028, 1.395, -10.028], [-10.046, 2.82, -8.053], [-14.036, 2.839, -8.038], [-12.039, 4.261, -8.046], [-2.0, 2.836, -8.041], [-6.018, 2.831, -8.038], [-16.043, 4.258, -8.033], [-4.005, 4.27, -8.036], [-8.037, 4.252, -8.031], [-14.047, 1.419, -6.02], [-10.033, 1.419, -6.02], [-6.02, 1.419, -6.02], [-2.007, 1.419, -6.02], [-12.04, 0.0, -6.02], [-8.027, 0.0, -6.02], [-4.013, 0.0, -6.02], [0.0, 0.0, -6.02], [-12.04, 4.257, -4.013], [-8.027, 4.257, -4.013], [-4.013, 4.257, -4.013], [0.0, 4.257, -4.013], [-10.033, 2.838, -4.013], [-6.02, 2.838, -4.013], [-2.007, 2.838, -4.013], [-14.047, 2.838, -4.013], [-10.033, 1.419, -2.007], [-6.02, 1.419, -2.007], [-2.007, 1.419, -2.007], [-14.047, 1.419, -2.007], [-8.027, 0.0, -2.007], [-4.013, 0.0, -2.007], [0.0, 0.0, -2.007], [-12.04, 0.0, -2.007], [-8.027, 4.257, 0.0], [-4.013, 4.257, 0.0], [0.0, 4.257, 0.0], [-12.04, 4.257, 0.0], [-6.02, 2.838, 0.0], [-2.007, 2.838, 0.0], [-14.047, 2.838, 0.0], [-10.033, 2.838, 0.0], [-6.02, 1.419, 2.007], [-2.007, 1.419, 2.007], [-14.047, 1.419, 2.007], [-10.033, 1.419, 2.007], [-4.013, 0.0, 2.007], [0.0, 0.0, 2.007], [-12.04, 0.0, 2.007], [-8.027, 0.0, 2.007], [-4.013, 4.257, 4.013], [0.0, 4.257, 4.013], [-12.04, 4.257, 4.013], [-8.027, 4.257, 4.013], [-2.007, 2.838, 4.013], [-14.047, 2.838, 4.013], [-10.033, 2.838, 4.013], [-6.02, 2.838, 4.013], [-2.007, 1.419, 6.02], [-14.047, 1.419, 6.02], [-10.033, 1.419, 6.02], [-6.02, 1.419, 6.02], [0.0, 0.0, 6.02], [-12.04, 0.0, 6.02], [-8.027, 0.0, 6.02], [-4.013, 0.0, 6.02], [-4.019, 4.265, 8.037], [-6.039, 2.842, 8.032], [-16.055, 4.256, 8.038], [-12.037, 4.251, 8.031], [-2.008, 2.825, 8.036], [-14.046, 2.837, 8.029], [-8.048, 4.275, 8.05], [-10.041, 2.832, 8.046], [-4.028, 0.028, 10.026], [-6.053, 1.423, 10.037], [-1.992, 1.405, 10.043], [-14.031, 1.399, 10.017], [-16.02, 5.661, 10.059], [-8.087, 0.024, 10.071], [-12.031, 5.67, 10.048], [-10.069, 1.463, 10.093], [-1.983, 2.839, 12.009], [-6.068, 2.825, 12.03], [-4.018, 4.325, 12.039], [-13.983, 2.692, 12.091], [-16.015, 4.309, 12.125], [-8.056, 4.349, 12.135], [-12.097, 4.358, 12.154], [-10.106, 2.813, 12.205], [-3.994, 1.462, 13.662], [-11.962, 0.734, 13.8], [-2.282, 0.468, 13.91], [-8.763, 0.633, 13.878], [-5.687, 0.466, 13.935], [-15.224, 0.669, 13.919], [-3.99, 3.399, 14.238], [-0.82, 3.385, 14.285], [-7.17, 3.365, 14.304], [-13.601, 3.555, 14.343], [-10.41, 5.297, 14.431], [-11.946, 2.55, 14.486], [-3.983, 5.298, 14.638], [-13.546, 5.451, 14.551], [-5.572, 2.337, 14.675], [-2.406, 2.337, 14.664], [-15.197, 2.508, 14.631], [-8.834, 2.437, 14.635], [-0.702, 5.294, 14.669], [-7.258, 5.264, 14.679], [-10.442, 1.46, 15.335], [-8.894, 4.324, 15.381], [-11.968, 4.415, 15.336], [-2.367, 4.304, 15.429], [-5.598, 4.293, 15.437], [-0.733, 1.491, 15.43], [-13.544, 1.597, 15.379], [-7.232, 1.462, 15.45], [-15.138, 4.392, 15.432], [-3.984, 1.433, 15.584], [-10.411, 5.257, 16.595], [-11.995, 2.439, 16.608], [-13.579, 5.278, 16.637], [-8.815, 2.406, 16.703], [-15.187, 2.438, 16.713], [-3.982, 5.21, 16.777], [-7.213, 5.227, 16.758], [-0.744, 5.24, 16.751], [-5.602, 2.39, 16.8], [-2.362, 2.398, 16.796], [-10.426, 1.437, 17.419], [-11.994, 4.293, 17.406], [-13.581, 1.466, 17.435], [-15.176, 4.302, 17.47], [-0.737, 1.45, 17.484], [-2.362, 4.272, 17.487], [-3.98, 1.424, 17.533], [-5.6, 4.265, 17.495], [-7.221, 1.434, 17.496], [-8.84, 4.281, 17.459], [-8.84, 0.47, 18.204], [-10.427, 3.3, 18.194], [-12.005, 0.472, 18.188], [-13.578, 3.325, 18.199], [-15.172, 0.492, 18.203], [-0.732, 3.324, 18.209], [-2.345, 0.471, 18.218], [-3.978, 3.313, 18.223], [-5.61, 0.466, 18.224], [-7.229, 3.313, 18.215], [-10.418, 1.39, 19.496], [-12.005, 4.225, 19.494], [-13.594, 1.384, 19.503], [-15.191, 4.215, 19.523], [-0.743, 1.378, 19.532], [-2.361, 4.21, 19.538], [-3.981, 1.371, 19.572], [-5.603, 4.211, 19.543], [-7.22, 1.381, 19.542], [-8.823, 4.222, 19.519], [-8.834, 0.415, 20.264], [-10.424, 3.253, 20.262], [-12.007, 0.412, 20.258], [-13.594, 3.246, 20.253], [-15.192, 0.407, 20.252], [-0.75, 3.246, 20.255], [-2.358, 0.411, 20.26], [-3.986, 3.25, 20.261], [-5.612, 0.413, 20.263], [-7.224, 3.252, 20.262], [-7.224, 5.124, 20.987], [-8.827, 2.284, 21.009], [-10.421, 5.115, 21.032], [-12.007, 2.275, 21.023], [-13.596, 5.11, 21.006], [-15.194, 2.276, 20.983], [-0.747, 5.116, 20.98], [-2.365, 2.288, 20.983], [-3.985, 5.13, 20.954], [-5.607, 2.291, 20.983], [-8.844, 0.352, 22.327], [-10.432, 3.2, 22.333], [-12.008, 0.348, 22.332], [-13.586, 3.167, 22.312], [-15.183, 0.322, 22.304], [-0.745, 3.169, 22.304], [-2.36, 0.348, 22.304], [-3.991, 3.183, 22.302], [-5.621, 0.353, 22.304], [-7.236, 3.182, 22.311], [-7.233, 5.055, 23.032], [-8.851, 2.215, 23.067], [-10.433, 5.06, 23.108], [-12.004, 2.202, 23.108], [-13.592, 5.027, 23.069], [-15.191, 2.188, 23.032], [-0.754, 5.042, 23.024], [-2.379, 2.222, 23.032], [-3.997, 5.069, 22.993], [-5.614, 2.226, 23.03]]}, "structure_relaxed_in_r2scan": {"lattice_angstrom": [[0.0, 5.676, 0.0], [-16.053, 0.0, 0.0], [1.855, -0.522, 40.569]], "species": ["H", "H", "H", "H", "H", "H", "H", "H", "H", "H", "H", "H", "H", "H", "H", "H", "H", "H", "H", "H", "Hf", "Hf", "Hf", "Hf", "Hf", "Hf", "Hf", "Hf", "Hf", "Hf", "H", "H", "H", "H", "H", "H", "H", "H", "H", "H", "Ge", "Ge", "Ge", "Ge", "Ge", "Ge", "Ge", "Ge", "Ge", "Ge", "Ge", "Ge", "Ge", "Ge", "Ge", "Ge", "Ge", "Ge", "Ge", "Ge", "Ge", "Ge", "Ge", "Ge", "Ge", "Ge", "Ge", "Ge", "Ge", "Ge", "Ge", "Ge", "Ge", "Ge", "Ge", "Ge", "Ge", "Ge", "Ge", "Ge", "Ge", "Ge", "Ge", "Ge", "Ge", "Ge", "Ge", "Ge", "Ge", "Ge", "Ge", "Ge", "Ge", "Ge", "Ge", "Ge", "Ge", "Ge", "Ge", "Ge", "Ge", "Ge", "Ge", "Ge", "Ge", "Ge", "Ge", "Ge", "Ge", "Ge", "Ge", "Ge", "Ge", "Ge", "Ge", "Ge", "Ge", "Ge", "Ge", "Ge", "Ge", "Ge", "Ge", "Ge", "Ge", "Ge", "Ge", "Ge", "Ge", "Ge", "Ge", "Ge", "Ge", "Ge", "Ge", "Ge", "Ge", "Ge", "Ge", "Ge", "Ge", "Ge", "Ge", "Ge", "H", "H", "H", "H", "H", "H", "H", "H", "H", "H", "Hf", "Hf", "Hf", "Hf", "Hf", "Hf", "Hf", "Hf", "Hf", "Hf", "H", "H", "H", "H", "H", "H", "H", "H", "H", "H", "H", "H", "H", "H", "H", "H", "H", "H", "H", "H", "Hf", "Hf", "Hf", "Hf", "Hf", "Hf", "Hf", "Hf", "Hf", "Hf", "H", "H", "H", "H", "H", "H", "H", "H", "H", "H", "H", "H", "H", "H", "H", "H", "H", "H", "H", "H", "Hf", "Hf", "Hf", "Hf", "Hf", "Hf", "Hf", "Hf", "Hf", "Hf", "H", "H", "H", "H", "H", "H", "H", "H", "H", "H", "H", "H", "H", "H", "H", "H", "H", "H", "H", "H", "Hf", "Hf", "Hf", "Hf", "Hf", "Hf", "Hf", "Hf", "Hf", "Hf"], "cartesian_positions_angstrom": [[-7.47, 4.673, -16.783], [-4.235, 4.682, -16.822], [-9.075, 1.819, -16.719], [-2.627, 1.831, -16.768], [-1.017, 4.633, -16.731], [-5.853, 1.856, -16.783], [-10.681, 4.629, -16.652], [-15.465, 1.78, -16.648], [-13.867, 4.606, -16.614], [-12.277, 1.784, -16.574], [-5.872, 5.662, -15.573], [-0.985, 2.688, -15.418], [-9.094, 5.568, -15.404], [-15.454, 5.498, -15.369], [-2.628, 5.61, -15.428], [-7.472, 2.761, -15.414], [-10.746, 2.691, -15.334], [-13.859, 2.637, -15.316], [-4.256, 2.797, -15.418], [-12.286, 5.562, -15.297], [-9.111, 1.752, -14.644], [-1.071, 4.584, -14.633], [-2.625, 1.801, -14.687], [-10.674, 4.559, -14.535], [-4.295, 4.764, -14.666], [-7.422, 4.7, -14.646], [-15.466, 1.662, -14.522], [-5.855, 1.811, -14.628], [-13.845, 4.496, -14.475], [-12.29, 1.766, -14.376], [-15.531, 3.557, -14.306], [-8.998, 3.648, -14.337], [-2.73, 3.709, -14.3], [-5.836, 3.684, -14.237], [-1.117, 0.751, -13.93], [-7.507, 0.899, -13.956], [-10.626, 0.733, -13.863], [-13.882, 0.674, -13.833], [-4.191, 0.946, -13.899], [-5.858, 5.603, -13.652], [-12.118, 4.304, -12.198], [-14.118, 2.738, -12.137], [-10.038, 2.794, -12.141], [-1.98, 2.835, -12.138], [-15.968, 4.451, -12.083], [-6.005, 2.762, -12.056], [-8.089, 4.374, -12.034], [-4.0, 4.309, -12.007], [-12.073, 5.656, -10.09], [-10.098, 1.426, -10.056], [-14.032, 1.444, -10.007], [-1.954, 1.466, -10.061], [-16.03, 5.72, -10.0], [-3.998, 0.062, -10.048], [-8.065, 5.705, -10.006], [-6.056, 1.426, -10.013], [-10.061, 2.836, -8.035], [-14.035, 2.863, -8.012], [-12.044, 4.276, -8.036], [-2.004, 2.854, -8.036], [-6.022, 2.858, -8.028], [-16.046, 4.26, -8.018], [-4.003, 4.295, -8.045], [-8.056, 4.257, -8.022], [-14.047, 1.419, -6.02], [-10.033, 1.419, -6.02], [-6.02, 1.419, -6.02], [-2.007, 1.419, -6.02], [-12.04, 0.0, -6.02], [-8.027, 0.0, -6.02], [-4.013, 0.0, -6.02], [0.0, 0.0, -6.02], [-12.04, 4.257, -4.013], [-8.027, 4.257, -4.013], [-4.013, 4.257, -4.013], [0.0, 4.257, -4.013], [-10.033, 2.838, -4.013], [-6.02, 2.838, -4.013], [-2.007, 2.838, -4.013], [-14.047, 2.838, -4.013], [-10.033, 1.419, -2.007], [-6.02, 1.419, -2.007], [-2.007, 1.419, -2.007], [-14.047, 1.419, -2.007], [-8.027, 0.0, -2.007], [-4.013, 0.0, -2.007], [0.0, 0.0, -2.007], [-12.04, 0.0, -2.007], [-8.027, 4.257, 0.0], [-4.013, 4.257, 0.0], [0.0, 4.257, 0.0], [-12.04, 4.257, 0.0], [-6.02, 2.838, 0.0], [-2.007, 2.838, 0.0], [-14.047, 2.838, 0.0], [-10.033, 2.838, 0.0], [-6.02, 1.419, 2.007], [-2.007, 1.419, 2.007], [-14.047, 1.419, 2.007], [-10.033, 1.419, 2.007], [-4.013, 0.0, 2.007], [0.0, 0.0, 2.007], [-12.04, 0.0, 2.007], [-8.027, 0.0, 2.007], [-4.013, 4.257, 4.013], [0.0, 4.257, 4.013], [-12.04, 4.257, 4.013], [-8.027, 4.257, 4.013], [-2.007, 2.838, 4.013], [-14.047, 2.838, 4.013], [-10.033, 2.838, 4.013], [-6.02, 2.838, 4.013], [-2.007, 1.419, 6.02], [-14.047, 1.419, 6.02], [-10.033, 1.419, 6.02], [-6.02, 1.419, 6.02], [0.0, 0.0, 6.02], [-12.04, 0.0, 6.02], [-8.027, 0.0, 6.02], [-4.013, 0.0, 6.02], [-4.024, 4.239, 8.025], [-6.058, 2.836, 8.025], [-16.058, 4.241, 8.029], [-12.037, 4.228, 8.006], [-2.002, 2.81, 8.035], [-14.05, 2.836, 8.012], [-8.062, 4.263, 8.039], [-10.044, 2.82, 8.034], [-4.049, 0.008, 10.0], [-6.072, 1.394, 10.013], [-2.001, 1.369, 10.031], [-14.042, 1.369, 9.987], [-16.02, 5.629, 10.052], [-8.109, -0.002, 10.06], [-12.045, 5.649, 9.994], [-10.088, 1.44, 10.085], [-2.021, 2.783, 12.001], [-6.086, 2.755, 12.02], [-4.033, 4.349, 12.035], [-13.989, 2.633, 12.07], [-16.038, 4.248, 12.126], [-8.065, 4.3, 12.136], [-12.149, 4.359, 12.124], [-10.151, 2.792, 12.192], [-3.974, 1.483, 13.639], [-11.971, 0.739, 13.814], [-2.308, 0.474, 13.894], [-8.717, 0.668, 13.865], [-5.626, 0.496, 13.932], [-15.277, 0.674, 13.902], [-3.964, 3.401, 14.214], [-0.844, 3.393, 14.295], [-7.108, 3.416, 14.326], [-13.626, 3.534, 14.29], [-10.389, 5.314, 14.371], [-11.937, 2.591, 14.452], [-3.967, 5.272, 14.619], [-13.569, 5.431, 14.481], [-5.534, 2.363, 14.651], [-2.411, 2.336, 14.646], [-15.232, 2.518, 14.593], [-8.778, 2.506, 14.557], [-0.73, 5.297, 14.66], [-7.212, 5.313, 14.659], [-10.4, 1.512, 15.293], [-8.855, 4.381, 15.337], [-11.97, 4.449, 15.296], [-2.364, 4.294, 15.4], [-5.578, 4.308, 15.411], [-0.738, 1.487, 15.398], [-13.566, 1.591, 15.336], [-7.204, 1.498, 15.412], [-15.146, 4.406, 15.385], [-3.977, 1.419, 15.563], [-10.395, 5.287, 16.569], [-11.986, 2.464, 16.593], [-13.584, 5.29, 16.613], [-8.801, 2.44, 16.661], [-15.194, 2.439, 16.693], [-3.975, 5.215, 16.776], [-7.197, 5.25, 16.73], [-0.75, 5.243, 16.736], [-5.592, 2.396, 16.79], [-2.358, 2.391, 16.799], [-10.41, 1.478, 17.382], [-11.983, 4.333, 17.37], [-13.573, 1.484, 17.391], [-15.166, 4.31, 17.429], [-0.724, 1.448, 17.46], [-2.359, 4.264, 17.471], [-3.979, 1.425, 17.498], [-5.594, 4.269, 17.473], [-7.22, 1.452, 17.464], [-8.829, 4.312, 17.419], [-8.833, 0.494, 18.202], [-10.418, 3.334, 18.182], [-11.992, 0.505, 18.18], [-13.566, 3.342, 18.177], [-15.162, 0.498, 18.196], [-0.724, 3.328, 18.206], [-2.348, 0.473, 18.222], [-3.979, 3.314, 18.228], [-5.608, 0.475, 18.231], [-7.229, 3.331, 18.212], [-10.412, 1.408, 19.498], [-11.998, 4.244, 19.49], [-13.588, 1.401, 19.503], [-15.187, 4.234, 19.516], [-0.743, 1.39, 19.533], [-2.361, 4.224, 19.544], [-3.985, 1.385, 19.574], [-5.609, 4.226, 19.55], [-7.221, 1.396, 19.544], [-8.821, 4.243, 19.514], [-8.828, 0.431, 20.289], [-10.416, 3.268, 20.284], [-11.998, 0.428, 20.276], [-13.583, 3.265, 20.27], [-15.188, 0.426, 20.269], [-0.738, 3.264, 20.27], [-2.361, 0.428, 20.276], [-3.988, 3.267, 20.282], [-5.607, 0.431, 20.286], [-7.232, 3.269, 20.289], [-7.224, 5.142, 21.035], [-8.824, 2.296, 21.061], [-10.417, 5.129, 21.068], [-12.003, 2.29, 21.062], [-13.591, 5.129, 21.039], [-15.189, 2.296, 21.023], [-0.745, 5.14, 21.01], [-2.363, 2.31, 21.009], [-3.986, 5.15, 20.989], [-5.611, 2.311, 21.023], [-8.848, 0.374, 22.373], [-10.432, 3.209, 22.383], [-12.004, 0.361, 22.372], [-13.581, 3.199, 22.364], [-15.179, 0.368, 22.344], [-0.743, 3.215, 22.337], [-2.37, 0.394, 22.333], [-4.001, 3.23, 22.335], [-5.632, 0.394, 22.342], [-7.249, 3.213, 22.365], [-7.242, 5.092, 23.117], [-8.85, 2.234, 23.158], [-10.429, 5.067, 23.185], [-12.003, 2.212, 23.18], [-13.592, 5.061, 23.144], [-15.188, 2.236, 23.106], [-0.745, 5.101, 23.08], [-2.382, 2.283, 23.08], [-4.005, 5.121, 23.063], [-5.618, 2.276, 23.1]]}}, {"contact_face": "(112)", "contact_strains_percent": [0.5, -5.4], "area_angstrom2": 45.6, "formula": "H45Ge47Hf24", "electron_barrier_eV": 0.49, "hole_barrier_eV": 0.17, "interface_energy_J_per_m2": 1.04, "rough_electron_barriers_at_the_semiconductors_upper_and_lower_faces_from_the_field_in_its_middle_eV": [0.18, 0.79], "k_mesh": [6, 4, 1], "largest_force_eV_per_angstrom": 0.083, "relaxation_settled": true, "thickest_mixed_layer_angstrom": 0.0, "contact_atoms": 69, "contact_atoms_over_3.6_angstrom_from_the_semiconductors": 42, "structure_from_the_learned_potential": {"lattice_angstrom": [[0.0, 5.676, 0.0], [-8.027, 0.0, 0.0], [-4.03, 0.326, 37.179]], "species": ["H", "H", "H", "Hf", "H", "H", "H", "Hf", "Hf", "H", "H", "Hf", "H", "H", "Hf", "H", "Hf", "Ge", "Ge", "Ge", "Ge", "Ge", "Ge", "Ge", "Ge", "Ge", "Ge", "Ge", "Ge", "Ge", "Ge", "Ge", "Ge", "Ge", "Ge", "Ge", "Ge", "Ge", "Ge", "Ge", "Ge", "Ge", "Ge", "Ge", "Ge", "Ge", "Ge", "Ge", "Ge", "Ge", "Ge", "Ge", "Ge", "Ge", "Ge", "Ge", "Ge", "Ge", "Ge", "Ge", "Ge", "Ge", "Ge", "Ge", "Hf", "Hf", "Hf", "H", "H", "H", "H", "Hf", "H", "H", "H", "Hf", "H", "H", "Hf", "H", "H", "H", "H", "Hf", "Hf", "Hf", "H", "H", "H", "H", "H", "H", "Hf", "Hf", "Hf", "H", "H", "H", "H", "H", "H", "Hf", "Hf", "Hf", "H", "H", "H", "H", "H", "H", "Hf", "Hf", "Hf", "H", "H", "H"], "cartesian_positions_angstrom": [[-3.414, 3.285, -14.384], [-7.45, 3.253, -14.385], [-4.698, 5.182, -14.334], [-5.423, 3.219, -14.349], [-6.072, 1.302, -14.314], [-2.099, 1.444, -14.304], [-0.689, 5.142, -14.301], [-0.083, 1.399, -14.312], [-2.73, 5.192, -14.298], [-6.356, 4.819, -13.636], [-3.318, 0.537, -12.678], [-2.674, 2.491, -12.66], [-7.381, 0.535, -12.634], [-0.652, 2.383, -12.608], [-7.928, 4.28, -12.626], [-1.959, 4.374, -12.555], [-5.305, 0.401, -12.476], [-5.421, 3.161, -11.64], [-0.054, 5.616, -10.205], [-2.019, 1.541, -10.174], [-3.957, 5.611, -10.077], [-6.03, 1.429, -9.905], [-0.028, 4.315, -8.074], [-1.99, 2.804, -8.062], [-3.986, 4.248, -8.031], [-6.036, 2.902, -7.964], [-6.02, 1.419, -6.02], [-2.007, 1.419, -6.02], [-4.013, 0.0, -6.02], [0.0, 0.0, -6.02], [-4.013, 4.257, -4.013], [0.0, 4.257, -4.013], [-2.007, 2.838, -4.013], [-6.02, 2.838, -4.013], [-2.007, 1.419, -2.007], [-6.02, 1.419, -2.007], [0.0, 0.0, -2.007], [-4.013, 0.0, -2.007], [0.0, 4.257, 0.0], [-4.013, 4.257, 0.0], [-6.02, 2.838, 0.0], [-2.007, 2.838, 0.0], [-6.02, 1.419, 2.007], [-2.007, 1.419, 2.007], [-4.013, 0.0, 2.007], [0.0, 0.0, 2.007], [-4.013, 4.257, 4.013], [0.0, 4.257, 4.013], [-2.007, 2.838, 4.013], [-6.02, 2.838, 4.013], [-2.007, 1.419, 6.02], [-6.02, 1.419, 6.02], [0.0, 0.0, 6.02], [-4.013, 0.0, 6.02], [-2.019, 2.816, 7.945], [-3.958, 4.284, 8.024], [-5.989, 2.894, 8.05], [-0.024, 4.258, 8.061], [-2.38, 1.778, 10.144], [-3.27, 5.086, 10.272], [-5.912, 1.889, 10.273], [-0.687, 5.103, 10.312], [-0.116, 1.768, 11.246], [-5.115, 3.778, 11.817], [-4.297, 1.025, 12.259], [-2.087, 3.536, 12.324], [-7.297, 5.233, 12.702], [-1.283, 5.323, 12.777], [-2.551, 1.618, 12.855], [-0.128, 3.511, 12.892], [-6.15, 1.117, 12.976], [-7.214, 2.367, 14.207], [-3.962, 0.442, 14.299], [-2.533, 4.212, 14.313], [-1.219, 2.403, 14.353], [-1.946, 0.518, 14.409], [-7.909, 0.478, 14.385], [-6.555, 4.296, 14.395], [-4.544, 4.151, 14.432], [-5.183, 2.28, 14.395], [-3.816, 3.329, 16.114], [-1.164, 5.255, 16.07], [-6.535, 1.466, 15.993], [-4.522, 1.43, 16.06], [-1.799, 3.337, 16.037], [-7.179, 5.231, 16.055], [-5.156, 5.198, 16.079], [-2.496, 1.452, 16.111], [-7.81, 3.307, 15.988], [-3.754, 0.566, 17.769], [-1.077, 2.465, 17.743], [-6.427, 4.358, 17.743], [-4.408, 4.334, 17.776], [-1.74, 0.551, 17.771], [-7.091, 2.447, 17.721], [-5.068, 2.424, 17.76], [-2.389, 4.317, 17.758], [-7.748, 0.542, 17.747], [-3.654, 3.47, 19.454], [-0.983, 5.356, 19.448], [-6.338, 1.585, 19.428], [-4.32, 1.563, 19.456], [-1.639, 3.448, 19.446], [-6.998, 5.349, 19.44], [-4.981, 5.339, 19.446], [-2.302, 1.543, 19.456], [-7.642, 3.434, 19.432], [-3.556, 0.702, 21.162], [-0.87, 2.579, 21.126], [-6.246, 4.5, 21.142], [-4.234, 4.473, 21.126], [-1.529, 0.682, 21.144], [-6.886, 2.579, 21.123], [-4.873, 2.558, 21.145], [-2.203, 4.449, 21.146], [-7.534, 0.663, 21.147]]}, "structure_relaxed_in_r2scan": {"lattice_angstrom": [[0.0, 5.676, 0.0], [-8.027, 0.0, 0.0], [-4.05, 0.213, 37.228]], "species": ["H", "H", "H", "Hf", "H", "H", "H", "Hf", "Hf", "H", "H", "Hf", "H", "H", "Hf", "H", "Hf", "Ge", "Ge", "Ge", "Ge", "Ge", "Ge", "Ge", "Ge", "Ge", "Ge", "Ge", "Ge", "Ge", "Ge", "Ge", "Ge", "Ge", "Ge", "Ge", "Ge", "Ge", "Ge", "Ge", "Ge", "Ge", "Ge", "Ge", "Ge", "Ge", "Ge", "Ge", "Ge", "Ge", "Ge", "Ge", "Ge", "Ge", "Ge", "Ge", "Ge", "Ge", "Ge", "Ge", "Ge", "Ge", "Ge", "Ge", "Hf", "Hf", "Hf", "H", "H", "H", "H", "Hf", "H", "H", "H", "Hf", "H", "H", "Hf", "H", "H", "H", "H", "Hf", "Hf", "Hf", "H", "H", "H", "H", "H", "H", "Hf", "Hf", "Hf", "H", "H", "H", "H", "H", "H", "Hf", "Hf", "Hf", "H", "H", "H", "H", "H", "H", "Hf", "Hf", "Hf", "H", "H", "H"], "cartesian_positions_angstrom": [[-3.305, 3.416, -14.394], [-7.327, 3.372, -14.426], [-4.618, 5.307, -14.404], [-5.291, 3.361, -14.367], [-5.949, 1.421, -14.352], [-1.989, 1.573, -14.347], [-0.586, 5.259, -14.328], [0.049, 1.513, -14.314], [-2.609, 5.332, -14.309], [-6.186, 4.768, -13.442], [-3.217, 0.617, -12.709], [-2.622, 2.568, -12.682], [-7.26, 0.595, -12.69], [-0.613, 2.464, -12.656], [-7.84, 4.353, -12.618], [-1.883, 4.44, -12.634], [-5.198, 0.467, -12.516], [-5.373, 3.209, -11.628], [-0.108, 5.646, -10.195], [-2.044, 1.55, -10.165], [-3.964, 5.556, -10.068], [-6.036, 1.403, -9.933], [-0.035, 4.317, -8.091], [-2.014, 2.807, -8.054], [-4.014, 4.241, -8.018], [-6.046, 2.875, -7.978], [-6.02, 1.419, -6.02], [-2.007, 1.419, -6.02], [-4.013, 0.0, -6.02], [0.0, 0.0, -6.02], [-4.013, 4.257, -4.013], [0.0, 4.257, -4.013], [-2.007, 2.838, -4.013], [-6.02, 2.838, -4.013], [-2.007, 1.419, -2.007], [-6.02, 1.419, -2.007], [0.0, 0.0, -2.007], [-4.013, 0.0, -2.007], [0.0, 4.257, 0.0], [-4.013, 4.257, 0.0], [-6.02, 2.838, 0.0], [-2.007, 2.838, 0.0], [-6.02, 1.419, 2.007], [-2.007, 1.419, 2.007], [-4.013, 0.0, 2.007], [0.0, 0.0, 2.007], [-4.013, 4.257, 4.013], [0.0, 4.257, 4.013], [-2.007, 2.838, 4.013], [-6.02, 2.838, 4.013], [-2.007, 1.419, 6.02], [-6.02, 1.419, 6.02], [0.0, 0.0, 6.02], [-4.013, 0.0, 6.02], [-2.071, 2.805, 7.942], [-3.974, 4.298, 8.012], [-6.006, 2.902, 8.039], [-0.059, 4.226, 8.037], [-2.512, 1.81, 10.157], [-3.258, 5.058, 10.276], [-5.944, 2.01, 10.31], [-0.632, 4.975, 10.33], [-0.197, 1.685, 11.161], [-5.046, 3.906, 11.797], [-4.38, 1.083, 12.333], [-2.058, 3.454, 12.413], [-7.292, 5.17, 12.701], [-1.261, 5.245, 12.792], [-2.548, 1.528, 12.809], [-0.015, 3.4, 12.833], [-6.3, 1.21, 12.867], [-7.194, 2.367, 14.264], [-3.928, 0.423, 14.323], [-2.513, 4.219, 14.357], [-1.205, 2.402, 14.337], [-1.925, 0.498, 14.367], [-7.881, 0.463, 14.368], [-6.537, 4.269, 14.393], [-4.527, 4.147, 14.399], [-5.168, 2.271, 14.369], [-3.809, 3.316, 16.102], [-1.152, 5.245, 16.052], [-6.499, 1.445, 16.021], [-4.487, 1.401, 16.042], [-1.806, 3.331, 16.04], [-7.161, 5.208, 16.039], [-5.135, 5.183, 16.065], [-2.458, 1.436, 16.1], [-7.801, 3.301, 16.027], [-3.722, 0.56, 17.769], [-1.047, 2.463, 17.743], [-6.398, 4.357, 17.738], [-4.381, 4.317, 17.784], [-1.709, 0.548, 17.758], [-7.05, 2.446, 17.725], [-5.024, 2.412, 17.765], [-2.355, 4.315, 17.766], [-7.708, 0.539, 17.744], [-3.581, 3.483, 19.467], [-0.91, 5.373, 19.436], [-6.264, 1.605, 19.444], [-4.242, 1.578, 19.473], [-1.564, 3.468, 19.455], [-6.916, 5.375, 19.447], [-4.903, 5.353, 19.468], [-2.221, 1.564, 19.459], [-7.569, 3.459, 19.445], [-3.449, 0.731, 21.183], [-0.777, 2.609, 21.131], [-6.135, 4.538, 21.154], [-4.107, 4.511, 21.159], [-1.422, 0.712, 21.133], [-6.774, 2.625, 21.146], [-4.76, 2.588, 21.179], [-2.095, 4.479, 21.16], [-7.423, 0.702, 21.159]]}}, {"contact_face": "(110)", "contact_strains_percent": [1.5, -5.4], "area_angstrom2": 91.1, "formula": "H90Ge103Hf57", "electron_barrier_eV": 0.52, "hole_barrier_eV": 0.13, "interface_energy_J_per_m2": 1.12, "rough_electron_barriers_at_the_semiconductors_upper_and_lower_faces_from_the_field_in_its_middle_eV": [0.46, 0.59], "k_mesh": [4, 2, 1], "largest_force_eV_per_angstrom": 0.113, "relaxation_settled": true, "thickest_mixed_layer_angstrom": 1.9, "contact_atoms": 147, "contact_atoms_over_3.6_angstrom_from_the_semiconductors": 90, "structure_from_the_learned_potential": {"lattice_angstrom": [[4.013, 5.676, 0.0], [-12.04, 5.676, 0.0], [-7.27, 1.165, 40.87]], "species": ["Hf", "Hf", "Hf", "Hf", "Hf", "Hf", "Hf", "Hf", "Hf", "H", "H", "H", "H", "H", "H", "H", "H", "H", "H", "H", "H", "H", "H", "H", "H", "H", "H", "Hf", "Hf", "Hf", "Hf", "Hf", "Hf", "Hf", "Hf", "Hf", "Ge", "Ge", "Ge", "Ge", "Ge", "Ge", "Ge", "Ge", "Hf", "Hf", "Ge", "Ge", "Ge", "Ge", "Ge", "Ge", "Ge", "Ge", "Ge", "Ge", "Ge", "Ge", "Ge", "Ge", "Ge", "Ge", "Ge", "Ge", "Ge", "Ge", "Ge", "Ge", "Ge", "Ge", "Ge", "Ge", "Ge", "Ge", "Ge", "Ge", "Ge", "Ge", "Ge", "Ge", "Ge", "Ge", "Ge", "Ge", "Ge", "Ge", "Ge", "Ge", "Ge", "Ge", "Ge", "Ge", "Ge", "Ge", "Ge", "Ge", "Ge", "Ge", "Ge", "Ge", "Ge", "Ge", "Ge", "Ge", "Ge", "Ge", "Ge", "Ge", "Ge", "Ge", "Ge", "Ge", "Ge", "Ge", "Ge", "Ge", "Ge", "Ge", "Ge", "Ge", "Ge", "Ge", "Ge", "Ge", "Ge", "Ge", "Ge", "Ge", "Ge", "Ge", "Ge", "Ge", "Ge", "Hf", "Ge", "Ge", "Ge", "Ge", "Ge", "Ge", "Ge", "Ge", "Hf", "Hf", "Hf", "H", "Hf", "Hf", "Hf", "Hf", "Hf", "Hf", "H", "H", "H", "H", "H", "H", "H", "H", "H", "H", "H", "H", "H", "H", "H", "H", "H", "Hf", "Hf", "Hf", "Hf", "Hf", "Hf", "Hf", "Hf", "Hf", "H", "H", "H", "H", "H", "H", "H", "H", "H", "H", "H", "H", "H", "H", "H", "H", "H", "H", "Hf", "Hf", "Hf", "Hf", "Hf", "Hf", "Hf", "Hf", "Hf", "H", "H", "H", "H", "H", "H", "H", "H", "H", "H", "H", "H", "H", "H", "H", "H", "H", "H", "Hf", "Hf", "Hf", "Hf", "Hf", "Hf", "Hf", "Hf", "Hf", "H", "H", "H", "H", "H", "H", "H", "H", "H", "H", "H", "H", "H", "H", "H", "H", "H", "H"], "cartesian_positions_angstrom": [[-10.331, 5.615, -16.664], [-6.744, 8.125, -16.631], [-7.153, 4.987, -16.61], [2.163, 3.146, -16.612], [-3.597, 7.531, -16.569], [2.576, 6.28, -16.562], [-0.966, 3.792, -16.534], [-4.05, 4.391, -16.517], [-0.482, 6.917, -16.482], [-8.754, 5.294, -15.41], [-10.052, 7.185, -15.403], [-6.588, 9.722, -15.381], [0.156, 0.214, -15.36], [-8.303, 8.45, -15.361], [-5.191, 7.778, -15.324], [-1.286, 2.212, -15.283], [-6.872, 6.546, -15.315], [-3.342, 9.127, -15.281], [0.624, 3.572, -15.278], [2.34, 4.707, -15.254], [-5.624, 4.768, -15.239], [-2.046, 7.295, -15.215], [-3.855, 6.002, -15.22], [-4.24, 2.82, -15.184], [-2.503, 4.068, -15.171], [-0.672, 5.333, -15.17], [1.057, 6.562, -15.14], [0.386, 1.891, -14.218], [-5.023, 9.399, -14.13], [-8.453, 6.831, -14.114], [-8.132, 9.97, -14.011], [-2.267, 5.715, -13.94], [-5.783, 3.236, -13.923], [-5.412, 6.326, -13.872], [-2.747, 2.476, -13.813], [0.883, 4.992, -13.717], [-9.921, 8.404, -12.485], [-1.042, 0.668, -12.389], [-7.443, 4.978, -12.316], [-3.637, 7.836, -12.282], [-4.049, 4.472, -12.192], [-6.684, 8.453, -12.112], [-1.087, 3.693, -12.051], [-0.539, 6.841, -12.008], [-10.282, 5.62, -11.974], [-8.87, 9.996, -10.642], [0.491, 4.932, -10.493], [-2.331, 7.19, -10.261], [-6.24, 7.099, -10.013], [-4.17, 5.549, -9.988], [-8.238, 5.636, -10.009], [-10.316, 7.534, -10.008], [-0.753, 1.198, -9.826], [-0.078, 4.344, -8.06], [-7.966, 10.099, -8.092], [-2.035, 8.457, -8.098], [-1.936, 2.738, -8.104], [-6.066, 8.528, -8.001], [-4.005, 4.136, -8.013], [-8.044, 4.208, -8.011], [2.006, 3.029, -7.885], [-6.02, 7.095, -6.02], [-2.007, 7.095, -6.02], [-10.033, 7.095, -6.02], [-2.007, 1.419, -6.02], [-8.027, 5.676, -6.02], [-4.013, 5.676, -6.02], [0.0, 0.0, -6.02], [0.0, 5.676, -6.02], [-8.027, 4.257, -4.013], [-4.013, 4.257, -4.013], [-8.027, 9.932, -4.013], [0.0, 4.257, -4.013], [-6.02, 8.514, -4.013], [-6.02, 2.838, -4.013], [2.007, 2.838, -4.013], [-2.007, 2.838, -4.013], [-6.02, 7.095, -2.007], [-2.007, 7.095, -2.007], [-10.033, 7.095, -2.007], [-2.007, 1.419, -2.007], [-8.027, 5.676, -2.007], [-4.013, 5.676, -2.007], [0.0, 0.0, -2.007], [0.0, 5.676, -2.007], [-8.027, 4.257, 0.0], [-4.013, 4.257, 0.0], [-8.027, 9.932, 0.0], [0.0, 4.257, 0.0], [-6.02, 8.514, 0.0], [-6.02, 2.838, 0.0], [2.007, 2.838, 0.0], [-2.007, 2.838, 0.0], [-6.02, 7.095, 2.007], [-2.007, 7.095, 2.007], [-10.033, 7.095, 2.007], [-2.007, 1.419, 2.007], [-8.027, 5.676, 2.007], [-4.013, 5.676, 2.007], [0.0, 0.0, 2.007], [0.0, 5.676, 2.007], [-8.027, 4.257, 4.013], [-4.013, 4.257, 4.013], [-8.027, 9.932, 4.013], [0.0, 4.257, 4.013], [-6.02, 8.514, 4.013], [-6.02, 2.838, 4.013], [2.007, 2.838, 4.013], [-2.007, 2.838, 4.013], [-6.02, 7.095, 6.02], [-2.007, 7.095, 6.02], [-10.033, 7.095, 6.02], [-2.007, 1.419, 6.02], [-8.027, 5.676, 6.02], [-4.013, 5.676, 6.02], [0.0, 0.0, 6.02], [0.0, 5.676, 6.02], [-6.008, 8.642, 7.884], [-7.949, 4.237, 7.923], [-8.126, 9.835, 7.974], [-5.964, 2.871, 7.996], [-1.97, 2.86, 8.084], [-3.977, 4.303, 8.088], [0.013, 4.306, 8.116], [-10.107, 8.392, 8.14], [-6.018, 7.466, 9.952], [-7.97, 5.434, 9.992], [-4.03, 5.858, 10.054], [-8.157, 11.071, 10.063], [-0.07, 5.833, 10.133], [-10.042, 6.735, 10.083], [-2.082, 7.373, 10.139], [-1.915, 1.442, 10.136], [-6.407, 5.991, 12.057], [-5.824, 8.892, 12.165], [-8.913, 10.047, 12.265], [-2.639, 8.697, 12.285], [-3.824, 2.575, 12.399], [-0.712, 1.98, 12.342], [-0.204, 4.869, 12.385], [-3.594, 5.273, 12.428], [-9.253, 6.816, 12.428], [1.295, 3.09, 13.943], [-11.251, 5.659, 13.972], [-1.525, 6.731, 14.047], [-6.239, 6.001, 14.056], [-8.342, 4.731, 14.046], [-7.638, 8.158, 14.106], [1.616, 6.246, 14.065], [-1.993, 3.692, 14.154], [-4.577, 7.274, 14.181], [-5.204, 4.231, 14.367], [-11.078, 7.212, 15.31], [-7.976, 6.463, 15.329], [-0.326, 3.348, 15.313], [1.414, 4.628, 15.33], [-9.788, 5.256, 15.36], [-9.271, 8.437, 15.333], [-7.489, 9.76, 15.341], [3.209, 5.918, 15.327], [0.047, 6.491, 15.384], [-3.018, 7.049, 15.448], [-1.745, 5.241, 15.434], [-4.421, 8.916, 15.43], [-6.154, 7.725, 15.455], [-2.189, 2.09, 15.429], [-3.532, 3.933, 15.484], [-5.335, 2.556, 15.495], [-6.818, 4.556, 15.505], [-9.531, 6.84, 16.633], [-9.077, 9.998, 16.638], [-0.594, 1.786, 16.65], [-0.157, 4.899, 16.672], [-5.979, 9.357, 16.68], [-3.328, 5.511, 16.723], [-2.892, 8.646, 16.747], [-6.438, 6.163, 16.724], [-3.749, 2.353, 16.741], [-1.723, 5.204, 17.969], [-2.153, 2.059, 17.957], [1.41, 4.595, 17.931], [-4.882, 5.849, 17.989], [-5.316, 2.683, 17.994], [-8.01, 6.514, 17.954], [-4.448, 9.023, 17.986], [-11.083, 7.137, 17.924], [-7.54, 9.672, 17.938], [-3.09, 7.079, 18.003], [-3.534, 3.939, 17.998], [0.042, 6.452, 17.978], [-6.205, 7.771, 17.955], [-6.672, 4.581, 17.986], [-9.307, 8.415, 17.918], [-9.767, 5.27, 17.933], [-0.389, 3.336, 17.951], [3.177, 5.883, 17.928], [-1.521, 6.78, 19.246], [-1.955, 3.63, 19.23], [1.617, 6.158, 19.217], [-4.66, 7.444, 19.242], [-5.108, 4.274, 19.248], [-7.769, 8.094, 19.215], [-8.232, 4.938, 19.233], [1.173, 3.021, 19.206], [-11.326, 5.564, 19.207], [0.054, 6.465, 20.488], [-0.387, 3.313, 20.482], [3.176, 5.848, 20.487], [-3.092, 7.128, 20.5], [-3.528, 3.955, 20.488], [-6.219, 7.779, 20.504], [-6.67, 4.62, 20.504], [-9.318, 8.389, 20.494], [-9.782, 5.251, 20.503], [-5.327, 2.695, 20.505], [-1.746, 5.204, 20.501], [-2.175, 2.053, 20.494], [-4.44, 9.035, 20.501], [-4.891, 5.866, 20.499], [-7.534, 9.664, 20.49], [-7.996, 6.518, 20.494], [1.398, 4.584, 20.491], [-11.089, 7.126, 20.488], [-3.754, 2.372, 21.74], [-0.176, 4.886, 21.744], [-0.611, 1.74, 21.753], [-2.885, 8.716, 21.763], [-3.327, 5.541, 21.745], [-5.995, 9.352, 21.781], [-6.452, 6.204, 21.772], [-9.086, 9.953, 21.768], [-9.545, 6.821, 21.781], [-2.182, 2.043, 22.989], [1.389, 4.577, 23.014], [-11.101, 7.117, 23.052], [-5.321, 2.713, 22.998], [-1.757, 5.194, 22.982], [-4.438, 9.043, 23.052], [-4.884, 5.886, 23.018], [-7.539, 9.653, 23.074], [-7.994, 6.528, 23.073], [-3.544, 3.955, 22.997], [0.052, 6.465, 22.998], [-0.382, 3.312, 23.016], [-6.69, 4.624, 23.034], [-3.131, 7.13, 23.01], [-9.782, 5.248, 23.061], [-6.238, 7.78, 23.055], [3.204, 5.847, 23.035], [-9.291, 8.388, 23.061]]}, "structure_relaxed_in_r2scan": {"lattice_angstrom": [[4.013, 5.676, 0.0], [-12.04, 5.676, 0.0], [-7.345, 1.0, 40.948]], "species": ["Hf", "Hf", "Hf", "Hf", "Hf", "Hf", "Hf", "Hf", "Hf", "H", "H", "H", "H", "H", "H", "H", "H", "H", "H", "H", "H", "H", "H", "H", "H", "H", "H", "Hf", "Hf", "Hf", "Hf", "Hf", "Hf", "Hf", "Hf", "Hf", "Ge", "Ge", "Ge", "Ge", "Ge", "Ge", "Ge", "Ge", "Hf", "Hf", "Ge", "Ge", "Ge", "Ge", "Ge", "Ge", "Ge", "Ge", "Ge", "Ge", "Ge", "Ge", "Ge", "Ge", "Ge", "Ge", "Ge", "Ge", "Ge", "Ge", "Ge", "Ge", "Ge", "Ge", "Ge", "Ge", "Ge", "Ge", "Ge", "Ge", "Ge", "Ge", "Ge", "Ge", "Ge", "Ge", "Ge", "Ge", "Ge", "Ge", "Ge", "Ge", "Ge", "Ge", "Ge", "Ge", "Ge", "Ge", "Ge", "Ge", "Ge", "Ge", "Ge", "Ge", "Ge", "Ge", "Ge", "Ge", "Ge", "Ge", "Ge", "Ge", "Ge", "Ge", "Ge", "Ge", "Ge", "Ge", "Ge", "Ge", "Ge", "Ge", "Ge", "Ge", "Ge", "Ge", "Ge", "Ge", "Ge", "Ge", "Ge", "Ge", "Ge", "Ge", "Ge", "Ge", "Ge", "Hf", "Ge", "Ge", "Ge", "Ge", "Ge", "Ge", "Ge", "Ge", "Hf", "Hf", "Hf", "H", "Hf", "Hf", "Hf", "Hf", "Hf", "Hf", "H", "H", "H", "H", "H", "H", "H", "H", "H", "H", "H", "H", "H", "H", "H", "H", "H", "Hf", "Hf", "Hf", "Hf", "Hf", "Hf", "Hf", "Hf", "Hf", "H", "H", "H", "H", "H", "H", "H", "H", "H", "H", "H", "H", "H", "H", "H", "H", "H", "H", "Hf", "Hf", "Hf", "Hf", "Hf", "Hf", "Hf", "Hf", "Hf", "H", "H", "H", "H", "H", "H", "H", "H", "H", "H", "H", "H", "H", "H", "H", "H", "H", "H", "Hf", "Hf", "Hf", "Hf", "Hf", "Hf", "Hf", "Hf", "Hf", "H", "H", "H", "H", "H", "H", "H", "H", "H", "H", "H", "H", "H", "H", "H", "H", "H", "H"], "cartesian_positions_angstrom": [[-10.281, 5.825, -16.683], [-6.708, 8.333, -16.676], [-7.126, 5.192, -16.705], [2.212, 3.323, -16.643], [-3.564, 7.73, -16.678], [2.637, 6.461, -16.632], [-0.913, 3.963, -16.624], [-3.996, 4.585, -16.643], [-0.443, 7.091, -16.608], [-8.693, 5.488, -15.438], [-9.997, 7.374, -15.41], [-6.539, 9.922, -15.418], [0.194, 0.399, -15.379], [-8.245, 8.66, -15.384], [-5.141, 7.989, -15.424], [-1.218, 2.389, -15.346], [-6.838, 6.742, -15.431], [-3.345, 9.316, -15.419], [0.661, 3.714, -15.343], [2.434, 4.882, -15.322], [-5.564, 4.968, -15.408], [-2.013, 7.462, -15.37], [-3.816, 6.179, -15.384], [-4.209, 3.013, -15.36], [-2.464, 4.234, -15.303], [-0.629, 5.516, -15.312], [1.098, 6.75, -15.282], [0.428, 2.055, -14.246], [-4.992, 9.57, -14.175], [-8.345, 7.029, -14.144], [-8.06, 10.168, -13.998], [-2.251, 5.895, -14.115], [-5.767, 3.429, -14.134], [-5.333, 6.5, -14.004], [-2.77, 2.625, -13.934], [0.942, 5.196, -13.871], [-9.847, 8.558, -12.502], [-1.024, 0.877, -12.396], [-7.333, 5.1, -12.39], [-3.5, 7.918, -12.404], [-4.06, 4.611, -12.307], [-6.585, 8.548, -12.146], [-1.035, 3.987, -12.34], [-0.634, 7.109, -12.24], [-10.157, 5.768, -11.913], [-8.948, 10.225, -10.613], [0.418, 4.591, -10.406], [-2.289, 7.294, -10.295], [-6.16, 7.178, -10.004], [-4.107, 5.63, -10.056], [-8.107, 5.684, -10.073], [-10.687, 7.708, -10.058], [-1.114, 1.301, -9.706], [-0.06, 4.289, -7.976], [-7.932, 10.065, -8.105], [-2.046, 8.472, -8.078], [-2.018, 2.856, -8.0], [-6.011, 8.544, -7.976], [-4.074, 4.23, -8.045], [-8.016, 4.263, -8.043], [2.027, 2.97, -7.902], [-6.02, 7.095, -6.02], [-2.007, 7.095, -6.02], [-10.033, 7.095, -6.02], [-2.007, 1.419, -6.02], [-8.027, 5.676, -6.02], [-4.013, 5.676, -6.02], [0.0, 0.0, -6.02], [0.0, 5.676, -6.02], [-8.027, 4.257, -4.013], [-4.013, 4.257, -4.013], [-8.027, 9.932, -4.013], [0.0, 4.257, -4.013], [-6.02, 8.514, -4.013], [-6.02, 2.838, -4.013], [2.007, 2.838, -4.013], [-2.007, 2.838, -4.013], [-6.02, 7.095, -2.007], [-2.007, 7.095, -2.007], [-10.033, 7.095, -2.007], [-2.007, 1.419, -2.007], [-8.027, 5.676, -2.007], [-4.013, 5.676, -2.007], [0.0, 0.0, -2.007], [0.0, 5.676, -2.007], [-8.027, 4.257, 0.0], [-4.013, 4.257, 0.0], [-8.027, 9.932, 0.0], [0.0, 4.257, 0.0], [-6.02, 8.514, 0.0], [-6.02, 2.838, 0.0], [2.007, 2.838, 0.0], [-2.007, 2.838, 0.0], [-6.02, 7.095, 2.007], [-2.007, 7.095, 2.007], [-10.033, 7.095, 2.007], [-2.007, 1.419, 2.007], [-8.027, 5.676, 2.007], [-4.013, 5.676, 2.007], [0.0, 0.0, 2.007], [0.0, 5.676, 2.007], [-8.027, 4.257, 4.013], [-4.013, 4.257, 4.013], [-8.027, 9.932, 4.013], [0.0, 4.257, 4.013], [-6.02, 8.514, 4.013], [-6.02, 2.838, 4.013], [2.007, 2.838, 4.013], [-2.007, 2.838, 4.013], [-6.02, 7.095, 6.02], [-2.007, 7.095, 6.02], [-10.033, 7.095, 6.02], [-2.007, 1.419, 6.02], [-8.027, 5.676, 6.02], [-4.013, 5.676, 6.02], [0.0, 0.0, 6.02], [0.0, 5.676, 6.02], [-6.004, 8.659, 7.858], [-7.94, 4.248, 7.916], [-8.122, 9.855, 7.978], [-5.962, 2.866, 7.984], [-1.977, 2.854, 8.065], [-3.979, 4.303, 8.069], [0.007, 4.292, 8.102], [-10.093, 8.385, 8.131], [-5.99, 7.542, 9.95], [-7.956, 5.469, 9.978], [-4.059, 5.833, 10.044], [-8.225, 11.084, 10.064], [-0.108, 5.824, 10.095], [-10.073, 6.71, 10.065], [-2.125, 7.37, 10.112], [-1.978, 1.453, 10.104], [-6.346, 6.025, 11.989], [-5.754, 8.87, 12.168], [-8.962, 10.029, 12.284], [-2.718, 8.719, 12.303], [-3.789, 2.578, 12.332], [-0.837, 1.941, 12.352], [-0.204, 4.932, 12.385], [-3.568, 5.361, 12.466], [-9.326, 6.891, 12.414], [1.151, 3.083, 13.982], [-11.324, 5.674, 13.974], [-1.548, 6.802, 14.072], [-6.298, 6.032, 13.999], [-8.387, 4.818, 14.041], [-7.701, 8.219, 14.112], [1.549, 6.234, 14.12], [-2.032, 3.755, 14.17], [-4.596, 7.331, 14.19], [-5.261, 4.257, 14.299], [-11.124, 7.209, 15.331], [-8.032, 6.522, 15.333], [-0.412, 3.383, 15.362], [1.349, 4.622, 15.358], [-9.828, 5.305, 15.37], [-9.348, 8.454, 15.335], [-7.55, 9.776, 15.36], [3.158, 5.923, 15.356], [-0.005, 6.512, 15.413], [-3.069, 7.108, 15.472], [-1.791, 5.292, 15.451], [-4.462, 8.989, 15.422], [-6.205, 7.768, 15.43], [-2.228, 2.126, 15.412], [-3.6, 3.977, 15.459], [-5.369, 2.639, 15.483], [-6.824, 4.61, 15.487], [-9.576, 6.86, 16.637], [-9.13, 10.012, 16.633], [-0.641, 1.799, 16.638], [-0.212, 4.939, 16.68], [-6.019, 9.385, 16.651], [-3.398, 5.559, 16.701], [-2.921, 8.703, 16.724], [-6.478, 6.211, 16.7], [-3.784, 2.397, 16.716], [-1.782, 5.249, 17.96], [-2.204, 2.094, 17.953], [1.356, 4.62, 17.937], [-4.932, 5.887, 17.99], [-5.356, 2.714, 17.982], [-8.047, 6.541, 17.953], [-4.481, 9.055, 17.969], [-11.131, 7.155, 17.928], [-7.579, 9.696, 17.934], [-3.13, 7.128, 17.972], [-3.584, 3.979, 17.971], [0.001, 6.498, 17.96], [-6.237, 7.805, 17.934], [-6.708, 4.627, 17.958], [-9.354, 8.434, 17.917], [-9.81, 5.287, 17.916], [-0.437, 3.36, 17.936], [3.133, 5.901, 17.921], [-1.559, 6.818, 19.235], [-2.002, 3.671, 19.212], [1.573, 6.187, 19.206], [-4.688, 7.476, 19.228], [-5.152, 4.305, 19.239], [-7.802, 8.117, 19.204], [-8.266, 4.964, 19.216], [1.128, 3.044, 19.199], [-11.362, 5.583, 19.2], [0.009, 6.507, 20.492], [-0.434, 3.35, 20.479], [3.132, 5.881, 20.481], [-3.127, 7.151, 20.504], [-3.572, 3.992, 20.492], [-6.249, 7.792, 20.499], [-6.707, 4.642, 20.502], [-9.358, 8.413, 20.489], [-9.812, 5.268, 20.498], [-5.36, 2.726, 20.492], [-1.797, 5.246, 20.483], [-2.226, 2.09, 20.473], [-4.466, 9.059, 20.481], [-4.921, 5.893, 20.484], [-7.568, 9.682, 20.471], [-8.02, 6.536, 20.476], [1.346, 4.614, 20.474], [-11.13, 7.149, 20.471], [-3.789, 2.415, 21.749], [-0.228, 4.921, 21.739], [-0.652, 1.777, 21.738], [-2.912, 8.738, 21.763], [-3.363, 5.57, 21.755], [-6.021, 9.364, 21.764], [-6.472, 6.222, 21.768], [-9.123, 9.984, 21.75], [-9.574, 6.836, 21.761], [-2.217, 2.091, 23.0], [1.344, 4.617, 22.997], [-11.137, 7.149, 23.02], [-5.353, 2.741, 23.022], [-1.793, 5.245, 23.011], [-4.466, 9.05, 23.052], [-4.913, 5.896, 23.043], [-7.572, 9.672, 23.049], [-8.021, 6.529, 23.05], [-3.585, 3.994, 23.016], [-0.005, 6.506, 22.996], [-0.44, 3.35, 23.003], [-6.698, 4.64, 23.03], [-3.146, 7.151, 23.019], [-9.797, 5.256, 23.025], [-6.249, 7.79, 23.034], [3.156, 5.883, 23.005], [-9.333, 8.415, 23.018]]}}], "notes_on_the_results": {"notes": ["the relaxation of cell 1 stopped before it had settled, so those values aren't a fully relaxed interface's", "at electron barriers under 0.28 eV the Fermi level is inside r²SCAN's own conduction band, whose electrons may hold the barrier up", "at hole barriers under 0.02 eV the Fermi level is inside r²SCAN's own valence band, whose holes may hold the barrier up", "in 1 of its 4 cells the two crystals have mixed, so the interface isn't abrupt: the barrier there is that of the mixed layer found, and not of the contact's own crystal and face, and the interface energy includes the heat of that reaction, as far as this thin cell and short search let it go", "the search could add or remove atoms at the chemical potentials given, as if from a reservoir, and the interface energy includes what that gained; had the two crystals been their only source, with pure elements left over, the same cells would give 1.47 J/m², or less if those elements reacted in turn", "the learned potential has this contact's own cell up to 5% from r²SCAN's, so its choice of cells, and the strain energy that the interface energy rests on, are less sure"]}, "run_times": ["structure search with the learned potential PET-MAD, 8 runs (116 to 254 atoms): 747 to 1,670 s each on 16 vCPUs (AMD EPYC).", "r²SCAN relaxation in our DFT code, 2 runs (116 to 176 atoms): 124 to 1,007 s each on 16 vCPUs (AMD EPYC).", "r²SCAN single point in our DFT code (176 atoms): 769 s on 16 vCPUs (AMD EPYC).", "r²SCAN relaxation in our DFT code, 2 runs (250 to 254 atoms): 217 to 722 s each on 60 vCPUs (AMD EPYC).", "r²SCAN single point in our DFT code, 2 runs (250 to 254 atoms): 247 to 366 s each on 60 vCPUs (AMD EPYC, Intel Xeon).", "r²SCAN single point in our DFT code (116 atoms): 154 s on 16 vCPUs (AMD EPYC)."]}